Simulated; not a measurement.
{"step": "CH3CNHCH* → CH3CNHC* + H*", "face": "Ru(10-15)", "about": "Part of a network of reactions for the thermal atomic layer deposition of Ru on itself. The slab was cut from the crystal at rev-vdW-DF2's lattice (a = 2.711, c = 4.276 Å), and is 7.2 Å thick, with its lowest 50% of atoms held. It has narrow (0001) terraces, between steps of both close-packed sorts. In rev-vdW-DF2's tests of this slab with Cl, CO and an adatom, a finer k-mesh than the energies' moved an energy of adsorption by up to 0.01 eV (0.6%), a wider cell (where the site was the same) by 0.01 eV (0.6%), and more held layers by 0.13 eV (7.0%), where the percentages are of those energies' mean size.", "method": "Plane-wave PAW DFT in our DFT code. rev-vdW-DF2 made the structures and vibrations, from starts that learned potentials proposed, and r²SCAN+rVV10, optB88-vdW and RPBE are single points on those structures. optB88-vdW is close kin to rev-vdW-DF2, so their agreement shows little, and RPBE has no dispersion, so it binds large fragments too weakly. A star marks what is adsorbed. Each fragment is alone in its cell on a clean face, where a film that grows is crowded and rough. Energies are electronic, with no zero-point energy unless they say so. The slab is Ru80, with its lowest 40 atoms held, in a cell of 1.35 nm² by 25 Å, with a dipole correction. Its k-mesh is 2×2 shifted for structures and 3×3 for energies, which are extrapolated from a Gaussian smearing of 0.2 eV. Each energy had a search for lower electronic states. rev-vdW-DF2's also tested for a magnet, and the other methods have spin only where it found one. Wavenumbers are with the slab held still, so by the reduced mass the stretch of a bond to one of its atoms is too low, by up to about half where that atom is much the lighter. Reactants and products are each at their lowest found, and apart, from runs that aren't among those timed here. Atoms count as bonded within 1.22 times the sum of their covalent radii plus 0.1 Å, and hollows of different stacking aren't told apart.", "search": "The learned potential PET-MAD began 18 scans and 40 guesses with the bonds half made, and refined the lowest, which it also tried at 24 other places. Another learned potential climbed from 32 copies of the lowest tops. DFT tried 1 of the lowest paths, and a lower one may exist. Moves between sites and conformers are taken to be faster than the step. One calculator jumped between all these structures, which is the likely cause of any warning on its trajectory's energy.", "known_errors": ["Against 15 barriers of small molecules on Ru, Rh, Ir and NiAl, derived from measurements (three are those of functionals that match molecular beams, one of them RPBE), the mean absolute error was 0.41 eV (46% of the mean size) in rev-vdW-DF2, 0.50 (55%) in r²SCAN+rVV10, 0.35 (39%) in optB88-vdW and 0.16 (18%) in RPBE. On average rev-vdW-DF2 put the 7 from the gas 0.56 eV (77%) too low, the 5 splittings on the surface 0.29 eV (31%) too low and the 3 recombinations 0.28 eV (22%) too high. In rev-vdW-DF2, 29 differences between them of over 0.2 eV (0.87 on average) were 58% off, and 86% had the right sign. So rev-vdW-DF2 missed our pass mark (0.2 eV and 25%, with differences under 50% off and 85% right in sign). RPBE met it. Trends between faces are barely tested. No measured case had a halogen, a precursor or a large ligand, or was on Mo or a silicide.", "A random 162 steps were searched again on PET-MAD alone, about three times as hard and from another seed. In rev-vdW-DF2 its top was over 0.1 eV lower (about 14% of a typical barrier) in 24, and that much higher in 11. Only 10 of the lower ones were converged saddles that lead to the products, and those were at most 0.5 eV lower.", "As a test of the program alone, VASP made r²SCAN+rVV10 single points on the same structures for 1099 steps of smaller fragments without spin. Its barriers differed from our DFT code's by a mean 0.004 eV (0.6% of their mean size), and by at most 0.03."], "outcome": "The top is a saddle that was converged on DFT's forces, with a negative curvature along its mode. DFT relaxations from its two sides gave the structures before and after it. Those could stop at 0.05 eV/Å, so either may be a shelf and no true minimum.", "top_above_the_reactants_eV": {"rev-vdW-DF2": 0.4, "r²SCAN+rVV10": 0.42, "optB88-vdW": 0.5, "RPBE": 0.34, "range": "0.16 eV, 39% of their mean size (0.10 eV without RPBE)"}, "reaction_energy_eV": {"rev-vdW-DF2": -0.71, "r²SCAN+rVV10": -0.76, "optB88-vdW": -0.64, "RPBE": -0.85, "range": "0.21 eV, 28% of their mean size (0.12 eV without RPBE)", "signs": "agree"}, "rates": {"about": "By transition-state theory, at kT/h over the highest in free energy of the top and the two sides, with no tunnelling, diffusion or count of equivalent paths. Where two fragments meet, a constant is per site, and is to be multiplied by both coverages. The adsorbate's atoms vibrate harmonically on a rigid slab, with imaginary modes and those under 50 cm⁻¹ raised to that, which understates the entropy of what is loosely bound.", "°C": [200, 300, 400], "forward": {"rev-vdW-DF2_zero_point_change_to_the_top_eV": -0.14, "rev-vdW-DF2_prefactor_over_the_top_at_300_°C_per_s": "6.6e+12", "log10_rate_constant_per_s": {"rev-vdW-DF2": [10.0, 10.6, 11.0], "r²SCAN+rVV10": [9.7, 10.3, 10.7], "optB88-vdW": [8.9, 9.7, 10.2], "RPBE": [10.6, 11.1, 11.4], "range": [1.7, 1.4, 1.2], "range_without_RPBE": [1.1, 0.9, 0.8]}}, "backward": {"rev-vdW-DF2_zero_point_change_to_the_top_eV": -0.01, "rev-vdW-DF2_prefactor_over_the_top_at_300_°C_per_s": "3.1e+12", "log10_rate_constant_per_s": {"rev-vdW-DF2": [0.9, 2.9, 4.4], "r²SCAN+rVV10": [-0.1, 2.2, 3.7], "optB88-vdW": [0.5, 2.6, 4.1], "RPBE": [0.0, 2.2, 3.7], "range": [1.0, 0.7, 0.7], "range_without_RPBE": [1.0, 0.7, 0.7]}}}, "in_rev-vdW-DF2": {"apart": {"CH3CNHCH*": "C to 2 Ru (×2)", "CH3CNHC*": "C to 3 Ru; C to 2 Ru", "H*": "H to 2 Ru"}, "along_the_path": {"before": {"eV_against_the_top_on_the_structures_mesh": -0.09, "parting_C1–H2_Å": 1.2, "bonded": "C to 3 Ru; H to 1 Ru; N to 1 Ru; C to 2 Ru"}, "top": {"eV_against_the_top_on_the_structures_mesh": 0.0, "parting_C1–H2_Å": 1.5, "bonded": "C to 3 Ru; H to 1 Ru; N to 1 Ru; C to 2 Ru"}, "after": {"eV_against_the_top_on_the_structures_mesh": -0.69, "parting_C1–H2_Å": 3.21, "bonded": "C to 3 Ru; H to 3 Ru; C to 2 Ru"}}, "at_the_top": {"bonds_to_the_slab_Å": {"C1–Ru(s)": [2.02, 2.06, 2.14], "H2–Ru(s)": [1.68], "N3–Ru(s)": [2.28], "C5–Ru(s)": [2.03, 2.11]}, "own_bonds_Å": {"C1–N3": 1.43, "N3–H4": 1.03, "N3–C5": 1.42, "C5–C6": 1.5, "C6–H7": 1.1, "C6–H8": 1.11, "C6–H9": 1.1}, "bader_charge_e": -0.68, "bader_charges_e": {"C1": -0.08, "H2": -0.06, "N3": -1.05, "H4": 0.39, "C5": 0.03, "C6": 0.03, "H7": 0.04, "H8": 0.01, "H9": 0.02}, "work_function_eV": {"clean": 4.87, "with_it": 4.37}, "d_band_centre_of_the_bonded_atoms_when_clean_eV": -1.49, "largest_move_of_a_slab_atom_Å": 0.17, "wavenumbers_cm-1": "682i 124 166 175 264 287 366 385 395 473 506 644 670 899 966 1027 1094 1120 1328 1348 1415 1424 1833 2899 2952 3033 3323", "structure_Å": "C1 0.00 0.00 0.15; H2 -0.44 -1.31 0.73; N3 0.80 0.45 1.25; H4 0.31 0.94 2.01; C5 2.11 -0.06 1.46; C6 2.61 0.02 2.88; H7 3.69 -0.13 2.91; H8 2.38 1.00 3.34; H9 2.13 -0.77 3.49; Ru(s) 1.10 -0.04 -1.59; Ru(s) -1.35 1.13 -0.84; Ru(s) -1.00 -1.62 -0.83; Ru(s) 2.45 1.52 0.09; Ru(s) 2.78 -1.36 0.06"}}, "run_times": ["a search for a fragment's poses with the learned potential PET-MAD (89 atoms): 436 s on 16 vCPUs (AMD EPYC).", "a search for a step's saddles with the learned potential PET-MAD (89 atoms): 724 s on 16 vCPUs (Intel Xeon).", "rev-vdW-DF2 search for a saddle and its ends in our DFT code, with the learned potential PET-MAD choosing the steps (89 atoms): 767 s on 16 vCPUs (AMD EPYC).", "rev-vdW-DF2 relaxation of a slab in our DFT code (80 atoms): 45 s on 16 vCPUs (AMD EPYC).", "rev-vdW-DF2 single point on a slab in our DFT code, with a search for lower electronic states, 3 runs (80 to 89 atoms): 31 to 766 s each on 16 vCPUs (AMD EPYC).", "r²SCAN+rVV10 single point on a slab in our DFT code, with a search for lower electronic states, 2 runs (80 to 89 atoms): 170 to 708 s each on 16 vCPUs (AMD EPYC, Intel Xeon).", "optB88-vdW single point on a slab in our DFT code, with a search for lower electronic states, 2 runs (80 to 89 atoms): 45 to 64 s each on 16 vCPUs (AMD EPYC).", "RPBE single point on a slab in our DFT code, with a search for lower electronic states, 2 runs (80 to 89 atoms): 39 to 61 s each on 16 vCPUs (AMD EPYC).", "searches for saddles and their ends with a learned potential, and not DFT (89 atoms): 17 s on one shared H100.", "rev-vdW-DF2 force constants of an adsorbate by finite differences in our DFT code, 2 runs (89 atoms): 601 to 730 s each on 16 vCPUs (AMD EPYC)."]}